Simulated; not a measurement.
{"formula": "Sc6Ni2Al", "space_group": "Immm", "property": "optical response and colour of a metal", "method": {"name": "r²SCAN", "program": "dft", "known_error": "In our tests on 21 metals, its reflectance near 633 nm missed the measured one by 4 percentage points in the median, but by 19 to 28 in copper, TiN and AuAl₂, and in an earlier test by 38 in VN."}, "notes": ["The spectrum is that of independent particles, without local fields or spin–orbit coupling. The free electrons' damping isn't calculated, but taken as 0.1 eV. The transitions between bands are smeared by 0.1 eV, and their lifetimes, which would smooth peaks and dips, are left out.", "A reflectance is a flat surface's at normal incidence, and the colour is that of its mirror reflection in daylight. They and ε are means over polarisations. The film is free-standing and has that mean ε, and the sunlight is AM1.5G. The sphere is far smaller than the wavelength, and a value for a range is a mean over photon energy.", "The lowest plasmon is taken as the first energy at which ε₁ rises through zero with an ε₂ under 2, or under 5 if that zero is sharp. The strongest peak of energy loss can lie far higher. Over 8 eV ε₁ often grazes zero, so the plasmon can be many eV wide, and another zero could have counted. Its energy hasn't been tested against measurement."], "values": {"unscreened_plasma_energy_of_free_electrons_eV": 1.52, "least_unscreened_plasma_energy_over_polarisations_eV": 1.26, "polarisation_of_plasmon_and_onset": "along a", "lowest_plasmon_eV": 13.48, "interband_onset_eV": null, "reflectance_percent": {"450 nm": 50, "550 nm": 53, "633 nm": 56, "650 nm": 56}, "permittivity_at_633_nm": {"ε1": -3.2, "ε2": 18}, "interband_ε2": {"0.5 eV": 62, "0.75 eV": 44, "1 eV": 43, "1.25 eV": 36, "1.5 eV": 28, "2 eV": 18, "3 eV": 12, "5 eV": 5.6}, "plasmonic_quality_−ε1/ε2_at_633_nm": 0.17, "colour_CIELAB": {"L*": 78, "a*": 1, "b*": 3, "C*": 4}, "sunlight_absorbed_by_an_opaque_piece_percent": 42, "daylight_through_a_10_nm_film_percent": 28, "width_of_hyperbolic_range_eV": 0.0, "absorption_of_a_small_sphere_in_water_um2_per_um3": {"400 to 700 nm": 18, "700 to 1350 nm": 4.9}, "mean_interband_ε2_from_800_to_2500_nm": 41}, "structure": {"cell": {"a": 8.778, "b": 8.791, "c": 9.257}, "sites": [["Sc", "8l", 0, 0.2952, 0.2353], ["Sc", "8m", 0.2026, 0, 0.1766], ["Sc", "8n", 0.2837, 0.315, 0], ["Ni", "4g", 0, 0.1497, 0], ["Ni", "4i", 0, 0, 0.3742], ["Al", "2b", 0, 0.5, 0.5], ["Al", "2d", 0.5, 0, 0.5]], "relaxed_in": "r²SCAN", "starting_structure": "a calculated one from the Alexandria database"}, "ground_state": {"method": "r²SCAN", "program": "dft", "energy_above_hull_meV_per_atom": 0, "magnetic_order": "none"}, "notes_on_the_results": {"notes": ["The free electrons' plasma energy is 1.52 eV (1.9 along a, 1.3 along b and 1.4 along c). The plasmon is given for light polarised along a, where the crystal conducts best. That polarisation's ε₁ first rises through zero at 0.57 eV, but with an ε₂ of 48 that is too damped to count as a plasmon. The lowest zero that is sharp, or has little loss, is the plasmon at 13.48 eV.", "For light polarised along a, the ε₂ of the transitions between bands is already over 1 at 0.3 eV, the lowest energy that is looked at, so no onset is given. A clear window, in which it stays under 1 just above the plasmon, is looked for only where the plasmon lies under 5 eV.", "At 633 nm, depending on the polarisation, it reflects 52% along a, 53% along b and 62% along c, a contrast of 10 points.", "The absorption of a small sphere of it in water has no strong, clear peak between 0.5 and 5 eV, but rises to 83 μm² per μm³ by 5 eV. The sphere's plasmon needs ε₁ near −3.5 and a small ε₂.", "From 2.17 eV to 2.87 eV, ε₁ is negative for one polarisation and positive for another, and that is the widest of several such stretches. But to count as hyperbolic it has to be larger in size than ε₂ in both, and no such range is 0.05 eV wide. Within that stretch it comes nearest at 2.44 eV, where ε is 0.95 + 13i along a, −1.5 + 15i along b and −5.5 + 13i along c."]}, "run_times": {"this_property": ["r²SCAN single point with independent-particle optics (18 atoms, 192 k-points, 48-point k-mesh for the optics, 289 bands, k·p interpolation between the k-points): 55 s on 16 vCPUs (AMD EPYC)."]}}